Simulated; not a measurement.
{"series": "Sc(cyclo[CCHCHCHCH])(Me-amd)(Cp)* (Me-amd is N,N'-dimethylacetamidinate, C4H9N2) (Cp is cyclopentadienyl, C5H5), on the clean faces of conductors", "what_changes": "the face", "about": "These values are gathered from the members' own records, and the series may have further members that aren't given here. A pair of members is compared in the methods that have both. The methods disagree on it if two put it in opposite orders, each by more than any stated margin, and it's otherwise too close to tell if one is within that margin. Signs are counted likewise. A percentage is null where the mean size is within the margin. Agreement between methods doesn't show that they're right.", "quantities": [{"quantity": "the energy of Sc(solid) + 14 CH4(g) + 2 NH3(g) → Sc(cyclo[CCHCHCHCH])(Me-amd)(Cp)* + 22 H2(g), in eV", "methods_and_checks": ["Plane-wave PAW DFT. rev-vdW-DF2 made the structures and vibrations, from starts that learned potentials proposed, and r²SCAN+rVV10, optB88-vdW and RPBE are single points on those structures. optB88-vdW is close kin to rev-vdW-DF2, so their agreement shows little, and RPBE has no dispersion, so it binds large fragments too weakly. A star marks what is adsorbed. Each fragment is alone in its cell on a clean face, where a film that grows is crowded and rough. Energies are electronic, with no zero-point energy unless they say so. Against 9 binding energies of H, O and small molecules on Ru, Rh and Ir, derived from measurements, the mean absolute error was 0.33 eV (29% of the mean size) in rev-vdW-DF2, 0.49 (43%) in r²SCAN+rVV10, 0.33 (29%) in optB88-vdW and 0.29 (25%) in RPBE. In rev-vdW-DF2, all of them were too strong. RPBE's error is mostly that of NH₃ and two alkanes, which it binds too weakly or not at all. In rev-vdW-DF2, 7 differences between them of over 0.2 eV (0.61 on average) were 25% off, and 100% had the right sign. So rev-vdW-DF2 missed our pass mark (0.2 eV and 25%, with differences under 50% off and 85% right in sign). Trends between faces are barely tested. No measured case had a halogen, a precursor or a large ligand, or was on Mo or a compound. In all 26 whole reactions that were checked against tabulated enthalpies (of metal halides, carbonyls and RuO₄), all four methods put the way from the gaseous precursor to the film too far uphill, by a mean 1.6 to 1.9 eV a molecule (47% to 57% of the mean size). Their spread doesn't show this error, and how it's shared among the steps is unknown."], "members": [{"member": "Al₃Sc(111)", "note": "It has a ring that lies on the slab, and holds its Sc by only one carbon, so it's well on the way to splitting.", "rev-vdW-DF2": 10.51, "r²SCAN+rVV10": 12.32, "optB88-vdW": 10.16, "RPBE": 15.39}, {"member": "ScSi(010)", "note": "It has a ring that lies on the slab, and holds its Sc by only one carbon, so it's well on the way to splitting.", "rev-vdW-DF2": 9.96, "r²SCAN+rVV10": 11.72, "optB88-vdW": 9.47, "RPBE": 15.13}], "agreement": {"margin": 0.05, "all methods but RPBE": {"on_each_member's_sign": {"agree": 2, "disagree": 0}, "on_each_pair's_order": {"agree": 1, "disagree": 0}}, "all methods": {"on_each_member's_sign": {"agree": 2, "disagree": 0}, "on_each_pair's_order": {"agree": 1, "disagree": 0}}, "r²SCAN+rVV10 against rev-vdW-DF2": {"on_each_member's_sign": {"agree": 2, "disagree": 0}, "on_each_pair's_order": {"agree": 1, "disagree": 0}, "mean_difference": 1.79, "mean_absolute_difference_as_percent_of_the_mean_size": 17.4, "mean_absolute_difference_in_changes_between_members_as_percent_of_their_mean_size": 9.1}, "optB88-vdW against rev-vdW-DF2": {"on_each_member's_sign": {"agree": 2, "disagree": 0}, "on_each_pair's_order": {"agree": 1, "disagree": 0}, "mean_difference": -0.42, "mean_absolute_difference_as_percent_of_the_mean_size": 4.1, "mean_absolute_difference_in_changes_between_members_as_percent_of_their_mean_size": 25.5}, "RPBE against rev-vdW-DF2": {"on_each_member's_sign": {"agree": 2, "disagree": 0}, "on_each_pair's_order": {"agree": 1, "disagree": 0}, "mean_difference": 5.03, "mean_absolute_difference_as_percent_of_the_mean_size": 49.1, "mean_absolute_difference_in_changes_between_members_as_percent_of_their_mean_size": 52.7}}}]}